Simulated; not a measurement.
{"formula": "YbPdGe2", "space_group": "Immm", "property": "orbital make-up of the electronic states", "method": {"name": "r²SCAN, with Löwdin's projections of the states", "program": "our DFT code", "known_error": "In our tests on 61 crystals, our DFT code and VASP agreed within 0.05 eV on a centre and 1 point on a share nine times in ten, but another choice of orbitals often changes a share by 10 to 60% of itself, and typically moves a centre by 0.1 eV, or by 0.3 for an early metal's d and 0.7 for a metal's p."}, "notes": ["Our DFT code projects the states on free atoms' orbitals, made orthogonal by Löwdin's method, and our own script averages over energy, so counts and shares are approximate.", "A shell's centre is the mean energy of the middle 80% of its filled states, over all its element's atoms, and its marks are the means around their 10% and 90% points. Its count includes its share of the bonds, so a formally empty shell has one too.", "Energies are from the Fermi level, and states are counted down to −12 eV, or −17 for Yb 5d, Ge 4s and Ge 4p. A shell may have gaps between its marks, so its centre is a mean and needn't be a level. Weight in a distant band can pull a mark far out, and the centre too.", "Densities of states are of both spins, and are converged to about 5%, except beside narrow peaks and in dips. Those at the Fermi level are averaged over about 0.1 eV, so beside a steep edge they take in its tail.", "The rest of the states lies in shells that aren't named, such as most elements' outer s, or in no orbital, as between the atoms. Most metals' empty p shells aren't projected on, so their neighbours' counts and shares take in part of that weight.", "The d shell of Yb is wide enough to take in part of the neighbours' states, so its weight in the filled states and at the Fermi level can be too high.", "These states are calculated without spin–orbit coupling, which would split Yb 4f.", "The remaining notes are on the crystal's structure and ground state.", "r²SCAN binds trivalent Yb too weakly, by about 0.6 eV for each Yb atom beyond its usual error, and divalent YbCl₂ by 0.4, in our tests against measurement. It also puts Yb's filled 4f levels too high, which narrows the gap of a compound of divalent Yb or closes it."], "caution": "The crystal's structure or ground state is in some doubt; see the notes after the results.", "structure": {"cell": {"a": 4.344, "b": 8.831, "c": 16.114}, "sites": [["Yb", "4g", 0, 0.2387, 0], ["Yb", "4i", 0, 0, 0.2028], ["Pd", "8l", 0, 0.2497, 0.352], ["Ge", "4i", 0, 0, 0.4236], ["Ge", "4j", 0.5, 0, 0.0749], ["Ge", "8l", 0, 0.3507, 0.1966]], "relaxed_in": "r²SCAN", "starting_structure": "a calculated one from the Materials Project"}, "values": {"filled_shells": {"Yb 5d": {"electrons_per_atom": 1.9, "centre_eV": -3.94, "lower_mark_eV": -9.9, "upper_mark_eV": -0.5}, "Yb 4f": {"electrons_per_atom": 13.7, "centre_eV": -0.3, "lower_mark_eV": -0.4, "upper_mark_eV": -0.2}, "Pd 4d": {"electrons_per_atom": 9.2, "centre_eV": -3.97, "lower_mark_eV": -5.4, "upper_mark_eV": -2.2}, "Ge 4s": {"electrons_per_atom": 1.3, "centre_eV": -8.7, "lower_mark_eV": -10.9, "upper_mark_eV": -3.0}, "Ge 4p": {"electrons_per_atom": 2.7, "centre_eV": -3.14, "lower_mark_eV": -6.7, "upper_mark_eV": -0.7}}, "states_at_the_fermi_level_per_eV_per_atom": 0.6, "mean_states_per_eV_per_atom_in_ranges_from_the_fermi_level": {"−1.5 to 0 eV": 2.71, "−0.3 to 0 eV": 6.04, "0 to 0.3 eV": 0.42, "0 to 1.5 eV": 0.34}, "shares_at_the_fermi_level_percent": {"Yb 4f": 52, "Ge 4p": 23, "Yb 5d": 13, "Pd 4d": 7, "Ge 4s": 2, "the rest": 3}, "states_at_the_fermi_level_per_eV_per_atom_of_its_element": {"Yb 5d": 0.32, "Yb 4f": 1.24, "Pd 4d": 0.17, "Ge 4s": 0.029, "Ge 4p": 0.27}}, "ground_state": {"method": "r²SCAN", "program": "our DFT code", "energy_above_hull_meV_per_atom": 0, "magnetic_order": "none"}, "notes_on_the_results": {"notes": ["Within 1.5 eV of the Fermi level the density of states, per eV and atom and averaged over about 0.1 eV, is highest (14.56) at −0.30 eV. It stays above half of that from −0.42 to −0.18 eV. Within 1.5 eV of the Fermi level it is lowest (0.29) at +1.15 eV.", "The remaining notes are on the crystal's structure and ground state.", "Learned potentials relaxed some other structures of this formula and put them higher, and DFT didn't calculate them, so one may still be lower.", "Spin–orbit coupling takes the ground state's density of states at the Fermi level from 0.60 to 1.73 per eV per atom. So large a change may come from a sharp peak, and is then unreliable."]}, "run_times": {"this_property": ["Our DFT code, r²SCAN single point with density of states (16 atoms, 9×9×9 k-mesh, 16×16×16 k-mesh for the density of states): 3.5 min on 16 vCPUs (AMD EPYC)."]}}